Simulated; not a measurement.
{"formula": "FeOsO4", "space_group": "I4_1md", "property": "effective masses", "method": {"name": "r²SCAN+U without spin–orbit coupling or phonons, as the bare bands' conductivity masses, averaged over each edge's carriers at 300 K", "program": "The DFT code and BoltzTraP2 26.3.1", "known_error": "We have no test on magnets, whose masses depend strongly on the functional and the U."}, "notes": ["A carrier's mass is the harmonic mean over directions.", "The distance to the next band is the least at one k-point, among the states within 0.1 eV of the edge.", "The moments are held in their order, which a real crystal may have lost at 300 K. Another order, even of nearly the same energy, can halve or double a heavy mass.", "These masses can depend strongly on the U, and with the same U two codes differed by a quarter in one of our tests. Real carriers in such a crystal may hop as small polarons, which are left out.", "Coordinates of k are in the reciprocal axes of the conventional cell.", "The remaining notes are on the crystal's structure and ground state.", "The ground state's two gaps alone don't show whether spin–orbit coupling has inverted the bands.", "The magnetic orders were compared without spin–orbit coupling, which is strong on Os, and can change which is lowest.", "r²SCAN+U can choose the wrong magnetic order, or give one to a crystal that really has none."], "caution": "Some of these results are doubtful; see the notes after them.", "values": {"electron_mass_mₑ": 1.9, "electron_masses_by_direction_mₑ": {"in the ab plane": 8.6, "along c": 0.75}, "electron_density_of_states_mass_mₑ": 3.8, "effective_density_of_conduction_states_at_300_K_per_cm3": 1.8e+20, "conduction_bottom_at": "Γ", "distance_to_the_next_conduction_band_of_its_spin_eV": 0.36, "hole_mass_mₑ": 1.2, "hole_masses_by_direction_mₑ": {"in the ab plane": 1.1, "along c": 1.3}, "hole_density_of_states_mass_mₑ": 1.3, "effective_density_of_valence_states_at_300_K_per_cm3": 3.7e+19, "valence_top_at": "zone-boundary point k = (1, 0, 0)", "distance_to_the_next_valence_band_of_its_spin_eV": 0.32}, "structure": {"cell": {"a": 6.481, "c": 6.088}, "sites": [["Fe", "4a", 0, 0, 0], ["Os", "4a", 0, 0, 0.4872], ["O", "8b", 0, 0.198, 0.2507], ["O", "8b", 0, 0.1982, 0.7312]], "relaxed_in": "r²SCAN+U (U = 2.5 eV on Fe)", "starting_structure": "a calculated one from the Open Quantum Materials Database"}, "ground_state": {"method": "r²SCAN+U", "program": "dft", "energy_above_hull_meV_per_atom": 6, "magnetic_order": "antiferromagnetic"}, "notes_on_the_results": {"notes": ["Spin–orbit coupling, which is left out, takes much of r²SCAN+U's gap, so the real masses may be far from these, and even several times lighter.", "The gap of these bands, 0.15 eV, is well under HSE06's, 1.33, but HSE06 can overstate the gaps of such compounds, so either may be the nearer.", "The real crystal may be a metal, without these band edges.", "The remaining notes are on the crystal's structure and ground state.", "The crystal lies 6 meV per atom above another structure of this formula, one from our own calculations in space group P2_12_12.", "The crystal has moments on Os, which has no U, and in our tests on such compounds so narrow a gap in r²SCAN+U was typically a seventh of HSE06's."]}, "run_times": {"this_property": ["r²SCAN+U single point with band energies, 5 runs (12 atoms, 7×7×7 k-mesh, spin-polarised): from 18 s (bands at 95 k-points) to 43 s (bands at 320 k-points) on 16 vCPUs, summing to 2.6 min.", "BoltzTraP2, band interpolation and Boltzmann transport (12 atoms, 8 bands, 602 irreducible k-points): 10 s on 4 vCPUs (Intel Xeon).", "Together these used 42 vCPU-minutes."]}}